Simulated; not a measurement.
{"material": "TiAl(101) on ScPO₄(100) (zircon structure)", "family": "metal films on ceramics with which they would react", "design": {"metal": "TiAl(101)", "substrate": "ScPO4(100)"}, "interface": "TiAl(101) on ScPO₄(100) (zircon structure)", "metal_structure": "L1₀", "model": "A clean film on a clean face, at 0 K. It is strained to a common cell with at least six of its atoms to a layer, and never to a smaller one or a multiple of that, even where the two lattices match, so it usually meets the face at many different sites. The work of adhesion is the work to part them, or twice the metal's surface energy if that is less. The contact angle follows from it by the Young–Dupré equation.", "method": "r²SCAN+rVV10 with PAW at 450 eV, in the DFT code. The learned potential PET-MAD searched for the face's reconstruction and the film's placing, and DFT relaxed the lowest that it found, with the ceramic's lower half held and the film's outer layers rigid. There is no dipole correction. Each material's crystal and surface energy, and an insulator's band edges, were calculated once beforehand, and aren't among this design's timed runs.", "check_against_measurements": {"summary": "This method failed its check. On 45 pairs that would react, changes in the work of adhesion were 1.3 J/m² from those of liquid drops, mostly read at second hand, where 0.45 was allowed and predicting none gives 0.94. Under half of the large changes had the right sign. The drops' works were divided by 0.78, for temperature. A real drop lies on the products of its reaction, while this film lies on the unreacted crystal. The angle was not scored, and the height and any barrier are unchecked.", "properties": {}}, "warnings": ["The film is perfectly ordered, and none of its elements is let gather at a face. Its contact angle is only formal."], "work_of_adhesion_J_per_m2": 0.83, "work_to_part_J_per_m2": 0.83, "work_to_part_before_sides_relax_J_per_m2": 1.4, "work_to_part_by_PET_MAD_J_per_m2": 0.65, "given_back_as_sides_relax_J_per_m2": {"film": 0.15, "ceramic": 0.42}, "contact_angle_degrees": 127, "metal_surface_energy_J_per_m2": 2.05, "ceramic_surface_energy_mean_of_both_faces_J_per_m2": 0.94, "first_layer_above_highest_ceramic_atom_angstrom": 1.84, "first_layer_to_nearest_ceramic_atom": {"Al–O": {"least_angstrom": 1.9, "mean_angstrom": 2.72, "film_atoms": 8, "film_atoms_near_the_least": 2, "near_means_within_angstrom": 0.35}, "Al–Sc": {"least_angstrom": 3.31, "mean_angstrom": 3.55, "film_atoms": 8, "film_atoms_near_the_least": 6, "near_means_within_angstrom": 0.35}, "Al–P": {"least_angstrom": 3.24, "mean_angstrom": 3.71, "film_atoms": 8, "film_atoms_near_the_least": 4, "near_means_within_angstrom": 0.35}, "Ti–O": {"least_angstrom": 2.2, "mean_angstrom": 2.68, "film_atoms": 8, "film_atoms_near_the_least": 5, "near_means_within_angstrom": 0.35}, "Ti–Sc": {"least_angstrom": 3.25, "mean_angstrom": 3.6, "film_atoms": 8, "film_atoms_near_the_least": 4, "near_means_within_angstrom": 0.35}, "Ti–P": {"least_angstrom": 3.25, "mean_angstrom": 3.6, "film_atoms": 8, "film_atoms_near_the_least": 4, "near_means_within_angstrom": 0.35}}, "in_the_top_angstrom_of_a_cell_of_the_bare_face": "2 O", "area_angstrom2": 114.0, "film_principal_strains": [0.0233, 0.0063], "angle_as_laid_between_film_shortest_in_plane_bond_and_face_shortest_repeat_degrees": 59.5, "k_mesh": [4, 2, 1], "electron_barrier_with_HSE06_edges_eV": 1.87, "ceramic_HSE06_gap_on_its_mesh_eV": 6.75, "barrier_range_over_the_middle_atoms_eV": 0.38, "barrier_definition": "The bulk's HSE06 conduction edge, lined up on the electrostatic potential at the slab's middle atoms, less the slab's r²SCAN+rVV10 Fermi level. The range is the span of those atoms' line-ups. That span is between single sites of a thin, relaxed slab, and isn't the mean's error. In 173 test designs the innermost atoms alone moved the mean by at most about 0.25 eV.", "bulk_HSE06_and_r2SCAN_edges_seconds_on_16_CPUs": 99, "crystals": ["ScPO₄ is indexed in I41/amd, with a = 6.565 Å, c = 5.790 Å, as DFT relaxed it. It started from the Crystallography Open Database's entry 9001949, which PET-MAD relaxed first.", "TiAl is indexed in P4/mmm, with a = 2.806 Å, c = 4.057 Å, as DFT relaxed it. It started from the Materials Project's entry mp-1953, which PET-MAD relaxed first."], "structure_relaxed_by_PET_MAD": {"cell_angstrom": [[5.79, 0.0, 0.0], [0.0, 19.695, 0.0], [0.0, 0.0, 28.777]], "elements": ["O", "O", "O", "O", "O", "O", "Sc", "Sc", "Sc", "Sc", "Sc", "Sc", "P", "P", "P", "O", "O", "O", "P", "P", "P", "O", "O", "O", "O", "O", "O", "O", "O", "O", "O", "O", "O", "O", "O", "O", "O", "O", "O", "O", "O", "O", "Sc", "Sc", "Sc", "Sc", "Sc", "Sc", "P", "P", "P", "P", "P", "P", "O", "O", "O", "O", "O", "O", "O", "O", "O", "O", "O", "O", "O", "O", "O", "O", "O", "O", "O", "O", "O", "O", "O", "O", "Sc", "Sc", "Sc", "Sc", "Sc", "Sc", "P", "P", "P", "P", "P", "P", "O", "O", "O", "O", "O", "O", "O", "O", "O", "O", "O", "O", "O", "O", "O", "O", "O", "O", "Ti", "Ti", "Ti", "Ti", "Ti", "Ti", "Ti", "Ti", "Al", "Al", "Al", "Al", "Al", "Al", "Al", "Al", "Ti", "Ti", "Ti", "Ti", "Ti", "Ti", "Ti", "Ti", "Al", "Al", "Al", "Al", "Al", "Al", "Al", "Al", "Ti", "Ti", "Ti", "Ti", "Ti", "Ti", "Ti", "Ti", "Al", "Al", "Al", "Al", "Al", "Al", "Al", "Al", "Ti", "Ti", "Ti", "Ti", "Ti", "Ti", "Ti", "Ti", "Al", "Al", "Al", "Al", "Al", "Al", "Al", "Al"], "positions_angstrom": [[3.948, 0.001, 5.501], [3.948, 6.566, 5.501], [3.948, 13.131, 5.501], [3.288, 3.282, 5.5], [3.288, 9.847, 5.5], [3.288, 16.412, 5.5], [1.54, 3.284, 6.745], [1.54, 9.849, 6.745], [1.54, 16.414, 6.745], [5.697, 0.0, 6.744], [5.697, 6.565, 6.744], [5.697, 13.13, 6.744], [2.901, 0.0, 6.591], [2.901, 6.565, 6.591], [2.901, 13.13, 6.591], [1.876, 5.397, 6.571], [1.876, 11.962, 6.571], [1.876, 18.528, 6.571], [4.336, 3.283, 6.59], [4.336, 9.848, 6.59], [4.336, 16.413, 6.59], [1.878, 1.169, 6.576], [1.878, 7.734, 6.576], [1.878, 14.299, 6.576], [5.36, 2.115, 6.573], [5.36, 8.68, 6.573], [5.36, 15.245, 6.573], [5.359, 4.452, 6.573], [5.359, 11.017, 6.573], [5.359, 17.582, 6.573], [3.805, 19.693, 7.872], [3.805, 6.563, 7.872], [3.805, 13.128, 7.872], [3.431, 3.284, 7.872], [3.431, 9.849, 7.872], [3.431, 16.414, 7.872], [0.467, 19.694, 8.785], [0.467, 6.564, 8.785], [0.467, 13.129, 8.785], [0.98, 3.283, 8.785], [0.98, 9.848, 8.785], [0.98, 16.413, 8.785], [4.342, 0.0, 9.972], [4.342, 6.565, 9.972], [4.342, 13.13, 9.972], [2.895, 3.282, 9.972], [2.895, 9.848, 9.972], [2.895, 16.413, 9.972], [5.79, 3.282, 9.972], [5.79, 9.848, 9.972], [5.79, 16.413, 9.972], [1.447, 0.0, 9.972], [1.447, 6.565, 9.972], [1.447, 13.13, 9.972], [4.815, 4.47, 9.972], [4.815, 11.035, 9.972], [4.815, 17.6, 9.972], [2.422, 5.378, 9.972], [2.422, 11.943, 9.972], [2.422, 18.508, 9.972], [4.815, 2.095, 9.972], [4.815, 8.66, 9.972], [4.815, 15.225, 9.972], [2.422, 1.187, 9.972], [2.422, 7.752, 9.972], [2.422, 14.318, 9.972], [0.954, 3.289, 11.184], [0.966, 9.824, 11.177], [0.964, 16.41, 11.182], [0.494, -0.005, 11.184], [0.482, 6.564, 11.183], [0.49, 13.156, 11.185], [3.328, 3.288, 12.144], [3.359, 9.795, 12.166], [3.409, 16.401, 12.089], [3.899, 19.684, 12.12], [3.809, 6.564, 12.099], [3.864, 13.213, 12.194], [1.412, 3.256, 13.25], [1.44, 9.851, 13.256], [1.511, 16.415, 13.266], [5.823, 19.709, 13.245], [5.716, 6.562, 13.255], [5.808, 13.131, 13.264], [2.925, 19.702, 13.297], [2.819, 6.561, 13.267], [2.875, 13.089, 13.344], [4.316, 3.272, 13.308], [4.383, 9.901, 13.292], [4.405, 16.407, 13.25], [1.932, 1.18, 13.282], [1.856, 7.749, 13.299], [1.913, 14.284, 13.536], [5.311, 2.102, 13.28], [5.326, 8.691, 13.422], [5.371, 15.222, 13.275], [1.857, 5.366, 13.347], [1.907, 11.919, 13.186], [1.972, 18.504, 13.324], [5.262, 4.473, 13.323], [5.358, 11.068, 13.136], [5.364, 17.603, 13.328], [3.905, 19.789, 14.512], [3.798, 6.573, 14.455], [3.736, 12.971, 14.632], [3.364, 3.202, 14.554], [3.564, 10.025, 14.598], [3.422, 16.393, 14.437], [8.043, 4.05, 16.367], [9.334, 1.654, 16.249], [6.557, 6.62, 16.622], [10.79, 9.162, 16.309], [7.768, 13.984, 16.262], [9.324, 11.501, 16.286], [6.294, 16.466, 16.595], [10.624, 19.027, 16.383], [6.455, 1.66, 16.373], [7.62, 18.886, 16.437], [11.069, 4.185, 16.448], [9.489, 6.632, 16.349], [6.451, 11.514, 16.355], [7.77, 9.057, 16.517], [10.858, 14.001, 16.461], [9.21, 16.512, 16.33], [10.699, 2.426, 18.633], [6.273, 19.661, 18.723], [9.36, 4.911, 18.599], [7.851, 7.354, 18.728], [10.693, 12.276, 18.65], [6.334, 9.824, 18.711], [9.257, 14.761, 18.56], [7.768, 17.219, 18.702], [7.828, 2.425, 18.624], [9.185, 19.702, 18.626], [6.47, 4.859, 18.71], [10.736, 7.414, 18.669], [7.811, 12.292, 18.597], [9.262, 9.85, 18.624], [6.389, 14.714, 18.694], [10.642, 17.247, 18.688], [6.322, 3.22, 20.969], [7.77, 20.454, 20.969], [10.665, 5.682, 20.969], [9.217, 8.144, 20.969], [6.322, 13.068, 20.969], [7.77, 10.606, 20.969], [10.665, 15.53, 20.969], [9.217, 17.992, 20.969], [9.217, 3.22, 20.969], [10.665, 20.454, 20.969], [7.77, 5.682, 20.969], [6.322, 8.144, 20.969], [9.217, 13.068, 20.969], [10.665, 10.606, 20.969], [7.77, 15.53, 20.969], [6.322, 17.992, 20.969], [7.728, 4.017, 23.277], [9.175, 1.555, 23.277], [6.28, 6.479, 23.277], [10.623, 8.941, 23.277], [7.728, 13.865, 23.277], [9.175, 11.403, 23.277], [6.28, 16.327, 23.277], [10.623, 18.788, 23.277], [6.28, 1.555, 23.277], [7.728, 18.788, 23.277], [10.623, 4.017, 23.277], [9.175, 6.479, 23.277], [6.28, 11.403, 23.277], [7.728, 8.941, 23.277], [10.623, 13.865, 23.277], [9.175, 16.327, 23.277]]}, "structure_relaxed_by_DFT": {"cell_angstrom": [[5.79, 0.0, 0.0], [0.0, 19.695, 0.0], [0.0, 0.0, 28.777]], "elements": ["O", "O", "O", "O", "O", "O", "Sc", "Sc", "Sc", "Sc", "Sc", "Sc", "P", "P", "P", "O", "O", "O", "P", "P", "P", "O", "O", "O", "O", "O", "O", "O", "O", "O", "O", "O", "O", "O", "O", "O", "O", "O", "O", "O", "O", "O", "Sc", "Sc", "Sc", "Sc", "Sc", "Sc", "P", "P", "P", "P", "P", "P", "O", "O", "O", "O", "O", "O", "O", "O", "O", "O", "O", "O", "O", "O", "O", "O", "O", "O", "O", "O", "O", "O", "O", "O", "Sc", "Sc", "Sc", "Sc", "Sc", "Sc", "P", "P", "P", "P", "P", "P", "O", "O", "O", "O", "O", "O", "O", "O", "O", "O", "O", "O", "O", "O", "O", "O", "O", "O", "Ti", "Ti", "Ti", "Ti", "Ti", "Ti", "Ti", "Ti", "Al", "Al", "Al", "Al", "Al", "Al", "Al", "Al", "Ti", "Ti", "Ti", "Ti", "Ti", "Ti", "Ti", "Ti", "Al", "Al", "Al", "Al", "Al", "Al", "Al", "Al", "Ti", "Ti", "Ti", "Ti", "Ti", "Ti", "Ti", "Ti", "Al", "Al", "Al", "Al", "Al", "Al", "Al", "Al", "Ti", "Ti", "Ti", "Ti", "Ti", "Ti", "Ti", "Ti", "Al", "Al", "Al", "Al", "Al", "Al", "Al", "Al"], "positions_angstrom": [[3.948, 0.001, 5.501], [3.948, 6.566, 5.501], [3.948, 13.131, 5.501], [3.288, 3.282, 5.5], [3.288, 9.847, 5.5], [3.288, 16.412, 5.5], [1.54, 3.284, 6.745], [1.54, 9.849, 6.745], [1.54, 16.414, 6.745], [5.697, 0.0, 6.744], [5.697, 6.565, 6.744], [5.697, 13.13, 6.744], [2.901, 0.0, 6.591], [2.901, 6.565, 6.591], [2.901, 13.13, 6.591], [1.876, 5.397, 6.571], [1.876, 11.962, 6.571], [1.876, 18.528, 6.571], [4.336, 3.283, 6.59], [4.336, 9.848, 6.59], [4.336, 16.413, 6.59], [1.878, 1.169, 6.576], [1.878, 7.734, 6.576], [1.878, 14.299, 6.576], [5.36, 2.115, 6.573], [5.36, 8.68, 6.573], [5.36, 15.245, 6.573], [5.359, 4.452, 6.573], [5.359, 11.017, 6.573], [5.359, 17.582, 6.573], [3.805, 19.693, 7.872], [3.805, 6.563, 7.872], [3.805, 13.128, 7.872], [3.431, 3.284, 7.872], [3.431, 9.849, 7.872], [3.431, 16.414, 7.872], [0.467, 19.694, 8.785], [0.467, 6.564, 8.785], [0.467, 13.129, 8.785], [0.98, 3.283, 8.785], [0.98, 9.848, 8.785], [0.98, 16.413, 8.785], [4.342, 0.0, 9.972], [4.342, 6.565, 9.972], [4.342, 13.13, 9.972], [2.895, 3.282, 9.972], [2.895, 9.848, 9.972], [2.895, 16.413, 9.972], [5.79, 3.282, 9.972], [5.79, 9.848, 9.972], [5.79, 16.413, 9.972], [1.447, 0.0, 9.972], [1.447, 6.565, 9.972], [1.447, 13.13, 9.972], [4.815, 4.47, 9.972], [4.815, 11.035, 9.972], [4.815, 17.6, 9.972], [2.422, 5.378, 9.972], [2.422, 11.943, 9.972], [2.422, 18.508, 9.972], [4.815, 2.095, 9.972], [4.815, 8.66, 9.972], [4.815, 15.225, 9.972], [2.422, 1.187, 9.972], [2.422, 7.752, 9.972], [2.422, 14.318, 9.972], [0.971, 3.28, 11.159], [0.987, 9.823, 11.148], [0.983, 16.408, 11.154], [0.481, -0.001, 11.16], [0.468, 6.561, 11.156], [0.482, 13.148, 11.165], [3.33, 3.256, 12.098], [3.349, 9.798, 12.117], [3.394, 16.372, 12.042], [3.912, 19.673, 12.075], [3.844, 6.544, 12.051], [3.881, 13.176, 12.094], [1.426, 3.234, 13.27], [1.46, 9.812, 13.277], [1.524, 16.376, 13.314], [5.822, 19.674, 13.269], [5.722, 6.541, 13.308], [5.808, 13.107, 13.307], [2.93, 19.68, 13.245], [2.827, 6.531, 13.196], [2.905, 13.043, 13.259], [4.326, 3.249, 13.256], [4.397, 9.879, 13.226], [4.416, 16.38, 13.184], [1.942, 1.157, 13.229], [1.876, 7.725, 13.212], [1.955, 14.238, 13.46], [5.315, 2.078, 13.229], [5.329, 8.662, 13.278], [5.376, 15.192, 13.182], [1.868, 5.336, 13.226], [1.926, 11.881, 13.129], [1.988, 18.481, 13.259], [5.265, 4.448, 13.255], [5.381, 11.036, 13.08], [5.371, 17.577, 13.222], [3.912, 19.771, 14.458], [3.774, 6.521, 14.407], [3.848, 12.886, 14.482], [3.377, 3.184, 14.504], [3.587, 9.99, 14.539], [3.456, 16.377, 14.385], [8.017, 4.039, 16.319], [9.304, 1.668, 16.211], [6.546, 6.637, 16.613], [10.76, 9.192, 16.346], [7.677, 14.048, 16.348], [9.287, 11.541, 16.206], [6.277, 16.483, 16.565], [10.597, 19.061, 16.341], [6.444, 1.677, 16.349], [7.607, 18.911, 16.454], [11.063, 4.214, 16.449], [9.494, 6.641, 16.31], [6.428, 11.555, 16.354], [7.736, 9.093, 16.469], [10.791, 14.048, 16.427], [9.168, 16.526, 16.279], [10.686, 2.45, 18.599], [6.247, 19.692, 18.717], [9.346, 4.932, 18.538], [7.856, 7.4, 18.695], [10.682, 12.313, 18.598], [6.311, 9.864, 18.701], [9.22, 14.793, 18.554], [7.731, 17.242, 18.695], [7.8, 2.448, 18.612], [9.158, 19.724, 18.609], [6.461, 4.887, 18.695], [10.724, 7.422, 18.656], [7.788, 12.322, 18.596], [9.235, 9.897, 18.588], [6.34, 14.753, 18.68], [10.606, 17.274, 18.652], [6.294, 3.243, 20.934], [7.742, 20.476, 20.934], [10.637, 5.704, 20.934], [9.189, 8.166, 20.934], [6.294, 13.09, 20.934], [7.742, 10.628, 20.934], [10.637, 15.552, 20.934], [9.189, 18.014, 20.934], [9.189, 3.242, 20.934], [10.637, 20.476, 20.934], [7.742, 5.704, 20.934], [6.294, 8.166, 20.934], [9.189, 13.09, 20.934], [10.637, 10.628, 20.934], [7.742, 15.552, 20.934], [6.294, 18.014, 20.934], [7.7, 4.039, 23.242], [9.147, 1.577, 23.242], [6.252, 6.501, 23.242], [10.594, 8.963, 23.242], [7.7, 13.887, 23.242], [9.147, 11.425, 23.242], [6.252, 16.349, 23.242], [10.594, 18.811, 23.242], [6.252, 1.577, 23.242], [7.7, 18.811, 23.242], [10.594, 4.039, 23.242], [9.147, 6.501, 23.242], [6.252, 11.425, 23.242], [7.7, 8.963, 23.242], [10.594, 13.887, 23.242], [9.147, 16.349, 23.242]]}, "notes_on_the_results": {"warnings": ["By PET-MAD's energies of known phases, these two would react, by 0.66 eV an atom. This is their contact before any new phase has grown."]}, "run_times": ["search of a film's placings with PET-MAD (172 atoms): 180 s on 16 vCPUs (AMD EPYC).", "r²SCAN+rVV10 relaxation of a slab, 5 runs (64 to 172 atoms): 54 to 675 s each on 16 vCPUs (AMD EPYC, Intel Xeon).", "r²SCAN+rVV10 levels of a slab (172 atoms): 132 s on 16 vCPUs (Intel Xeon)."]}